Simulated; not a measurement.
{"formula": "La8CuGa2", "space_group": "C2/m", "property": "Bader charges", "method": {"name": "r²SCAN, with Bader's analysis of the density", "program": "our DFT code", "known_error": "In our tests on over 100 crystals, our DFT code's and VASP's mean charges of an element differed by 0.01 e in the median, and by about 0.3 e at most, in perchlorates, where our DFT code's match a calculation with all the electrons."}, "notes": ["Sites are numbered by element in the order of the structure's list, and are given only where an element's atoms differ by 0.05 e or more.", "A Bader charge is not an oxidation state: in a salt it's usually smaller, and in an alloy it also counts how the atoms share the space.", "Our own script averages the atoms' charges, and gives any maximum of the density on a bond between two like atoms of a non-metal or metalloid to those atoms.", "Electrons between the atoms, as in an electride, count as an atom's unless the density has a maximum there."], "values": {"mean_charges_e": {"La": 0.64, "Cu": -1.65, "Ga": -1.74}, "charges_of_unlike_sites_e": {"La1": 0.55, "La2": 0.7, "La3": 0.74, "La4": 0.58}, "mean_basin_volumes_Å3": {"La": 29.9, "Cu": 28.4, "Ga": 32.9}}, "structure": {"cell": {"a": 19.453, "b": 5.15, "c": 6.898, "beta": 105.33}, "sites": [["La", "4i", 0.0907, 0, 0.4543], ["La", "4i", 0.1581, 0, 0.9717], ["La", "4i", 0.2883, 0, 0.7067], ["La", "4i", 0.4834, 0, 0.2105], ["Cu", "2a", 0, 0, 0], ["Ga", "4i", 0.3207, 0, 0.2744]], "relaxed_in": "r²SCAN", "starting_structure": "a calculated one from the Alexandria database"}, "ground_state": {"method": "r²SCAN", "program": "our DFT code", "energy_above_hull_meV_per_atom": 18, "magnetic_order": "none"}, "run_times": {"this_property": ["Our DFT code, r²SCAN single point with Bader charges (11 atoms, 280 k-points): 24 s on 16 vCPUs (AMD EPYC)."]}}